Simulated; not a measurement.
{"formula": "KCuCo3O8", "space_group": "C2/m", "property": "relaxed structure and formation energy", "method": {"name": "r²SCAN+U (U = 2.3 eV on Co)", "program": "dft", "known_error": "On oxides and halides with a U in our tests, it missed measured formation enthalpies by 0.03 eV per atom and volumes by 1% on average. Its competing phases and elements may have used any of our builds. Put on one zero, their energies agreed within 0.13 meV per atom in nine of ten, but about one magnetic run in fifty ended in another state."}, "notes": ["A learned potential took the relaxation's first steps, and DFT finished it. No distortion of lower symmetry was looked for, except any that an order of spins or orbitals brings, so the crystal may be unstable against one.", "The hull is built from a list of measured and predicted phases of these elements, in the same method. Most of those were relaxed by a learned potential and then loosely by DFT, which in a few left the potential's cell as it was.", "The energies of the metals with a U, and of O₂, F₂ and Cl₂, each have a shift that is fitted to measured formation enthalpies.", "A label such as Co1 counts that element's sites, in the structure's order.", "The formation energy is relative to bcc K, fcc Cu, Co's fitted energy and O₂'s fitted energy.", "Our list of phases has no other structure of this formula, so none was compared.", "r²SCAN binds monovalent Cu in oxides too weakly against divalent Cu and the metal, by about 0.1 eV for each Cu atom in our test against measurement. So it makes Cu₂O unstable against CuO and Cu, though the real one is stable.", "r²SCAN+U can choose the wrong magnetic order, or give one to a crystal that really has none."], "caution": "Some of these results are doubtful; see the notes after them.", "values": {"formation_energy_eV_per_atom": -1.026, "energy_above_hull_meV_per_atom": 68, "band_gap_eV": 0.85, "gap_is_direct": false, "least_direct_gap_eV": 0.99, "density_g_per_cm3": 3.8, "volume_Å3_per_atom": 13.68, "magnetic_order": "ferrimagnetic", "kind_of_order_is_decided_in_this_method": false, "net_moment_μB_per_formula_unit": 1.0, "dimensions_of_bonding": 3, "is_polar": false, "nearest_neighbours_Å": {"Co–O": 1.85, "Cu–O": 1.95, "K–O": 2.77}, "neighbours": {"K": "6 O (2 at 2.77 and 4 at 2.81 Å)", "Cu": "6 O at 1.95 Å [CuO₆ octahedron, angles 82 to 98°]", "Co1 and Co2": "6 O at 1.85 to 1.90 Å [CoO₆ octahedron, angles 82 to 98°]", "O1": "2 Co at 1.85 Å and 1 Cu at 1.95 Å", "O2": "3 Co at 1.90 Å and 1 K at 2.77 Å", "O3": "2 Co at 1.86 Å, 1 Cu at 1.95 Å and 1 K at 2.81 Å"}, "shortest_distances_of_other_pairs_Å": {"Cu–Co": 2.83, "Co–Co": 2.83, "K–Co": 3.6, "K–Cu": 3.61}, "lowest_mixture_of_other_formulas": [{"formula": "KCo2O4", "space_group": "Pmmn", "share_of_atoms": 0.538, "formation_energy_eV_per_atom": -1.343, "structure_is_from": "the Materials Project"}, {"formula": "Cu3O4", "space_group": "P2_1/c", "share_of_atoms": 0.179, "formation_energy_eV_per_atom": -0.753, "structure_is_by_analogy": true}, {"formula": "Co3O4", "space_group": "Fd-3m", "share_of_atoms": 0.179, "formation_energy_eV_per_atom": -1.309, "structure_is_from": "the Materials Project"}, {"formula": "O2", "share_of_atoms": 0.103}], "energy_above_that_mixture_meV_per_atom": 68}, "structure": {"cell": {"a": 9.799, "b": 5.65, "c": 7.212, "beta": 117}, "sites": [["K", "2a", 0, 0, 0], ["Cu", "2c", 0, 0, 0.5], ["Co", "2d", 0, 0.5, 0.5], ["Co", "4f", 0.25, 0.25, 0.5], ["O", "4i", 0.223, 0, 0.6468], ["O", "4i", 0.2827, 0, 0.3482], ["O", "8j", 0.0377, 0.2603, 0.3522]], "relaxed_in": "r²SCAN+U (U = 2.3 eV on Co)", "before_relaxation": {"source": "a calculated one, made by putting other elements into a structure from the Materials Project or the Crystallography Open Database and relaxing it with the learned potential PET-OMat", "space_group": "C2/m", "cell": {"a": 9.875, "b": 5.663, "c": 7.293, "beta": 115.51}, "sites": [["K", "2a", 0, 0, 0], ["Cu", "2c", 0, 0, 0.5], ["Co", "2d", 0, 0.5, 0.5], ["Co", "4f", 0.25, 0.25, 0.5], ["O", "4i", 0.2193, 0, 0.6477], ["O", "4i", 0.2865, 0, 0.3528], ["O", "8j", 0.0396, 0.2553, 0.3544]]}}, "notes_on_the_results": {"notes": ["One compound that might be among its lowest competing phases, Cu₅Co₁₉O₃₂ (structure by analogy, space group R3m, with 56 atoms in its primitive cell), went uncalculated, so the energy above the hull may be too low.", "Through its 6 O, Cu shares edges with 6 Co. Through its 6 O, each Co shares edges with 2 Cu and 4 Co. That count leaves out K.", "The magnetic order is undecided, since the lowest states are too close to rank with confidence.", "Occupations of the d shells' natural orbitals, out of 1 for each spin, with U = 2.3 eV on Co: Co1, majority 0.99 × 3, 0.55, 0.54 and minority 0.99 × 2, 0.45, 0.36, 0.20; Co2, majority 0.99 × 3, 0.55, 0.54 and minority 0.99 × 2, 0.47, 0.36, 0.20.", "The electrons with a U may settle in several states, and this is the lowest that a search found in this cell.", "The band gap runs from the top of the valence bands at the zone-boundary point k = (0.5, 0.5, −0.5) in the minority spin to the bottom of the conduction bands at the zone-boundary point k = (1, 0, 0) in the other. The least direct gap within one spin lies at the zone-boundary point k = (0.5, 0.5, −0.5). Here k is in the reciprocal axes of the conventional cell.", "The crystal has moments on Cu, which has no U, and in our tests on such compounds the gap in r²SCAN+U was typically a third of HSE06's."]}, "run_times": {"relaxation_and_ground_state": ["r²SCAN+U single point, 2 runs (13 atoms, 48 k-points, spin-polarised): 1.9 to 11 min each on 4 vCPUs (Intel Xeon).", "r²SCAN+U single point (26 atoms, 30 k-points, spin-polarised, light settings): 3.0 min on 16 vCPUs (Intel Xeon).", "r²SCAN+U search for the lowest filling of the orbitals, 3 runs (13 atoms, 16 k-points, spin-polarised, light settings): 25 s to 7.6 min each on 4 vCPUs (Intel Xeon), summing to 10 min.", "r²SCAN+U single point, 20 runs: from 12 s (13 atoms, 48 k-points, light settings) to 68 s (26 atoms, 24 k-points, spin-polarised, light settings) on 4 vCPUs (Intel Xeon), summing to 11 min.", "r²SCAN+U single point, 16 runs (spin-polarised): from 11 s (13 atoms, 240 k-points) to 40 s (13 atoms, 144 k-points, light settings) on 16 vCPUs, summing to 6.5 min.", "r²SCAN+U relaxation, 5 runs: from 13 s (13 atoms, 240 k-points, 4 steps) to 96 s (13 atoms, 200 k-points, spin-polarised, 9 steps) on 16 vCPUs (Intel Xeon), summing to 4.2 min.", "r²SCAN+U relaxation (13 atoms, 48 k-points, 6 steps): 24 s on 4 vCPUs (Intel Xeon).", "r²SCAN+U single point with band energies, 2 runs (13 atoms, 240 k-points, spin-polarised): 29 s (bands at 12 k-points) and 38 s (bands at 217 k-points) on 16 vCPUs (Intel Xeon).", "Together these used 6.2 vCPU-hours."]}}